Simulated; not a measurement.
{"reaction": "Pb(NMe2) → Pb + NMe2", "what": "Loss of NMe2 from (dimethylamido)lead as a radical, in the gas", "ligands": {"NMe2": "dimethylamido"}, "about": "Each species is calculated as one uncharged molecule in vacuum, in its lowest form found, whatever its form in a real solid, liquid or vapour. Molecules are chosen to fill series, and some have never been made.", "series": ["Loss of NMe2 from M(NMe2) as a radical, in the gas", "Loss of X from PbX as a radical, in the gas", "Loss of NMe2 from Pb(NMe2)ₙ as a radical, in the gas"], "method": {"program": "The DFT code, in Gaussian basis sets, with all electrons and scalar relativity (X2C).", "structures": "Shapes, conformers and spins were searched with the learned potential OrbMol-v2. The lowest few of each spin were then relaxed in PBE0-D3(BJ), which also gave the harmonic vibrations. That used x2c-TZVPPall on C and H, and the energies' basis on other atoms.", "energies": "Single points on those structures, each with a search for lower electronic states, in x2c-TZVPPall (quadruple zeta from K on) with added diffuse functions, and with no counterpoise correction. Open shells are unrestricted, and so is a singlet where that lowers it. Each species has the spin that is lowest in ωB97M-V, which is the main method. ωB97M(2) is a double hybrid.", "CCSD(T)": "On restricted Hartree–Fock orbitals, in x2c-TZVPPall, plus MP2's change on going to x2c-QZVPPall with added diffuse functions. Hf to Hg instead have cc-pwCVTZ-PP and cc-pwCVQZ-PP, with core potentials. The valence is correlated, with any shells just under it, and the rest is frozen. It isn't extrapolated to a complete basis.", "thermal_terms": "An ideal gas at 1 bar, of rigid rotors with PBE0-D3(BJ)'s unscaled harmonic vibrations. The entropy of modes under about 100 cm⁻¹ is damped by Grimme's formula. Only one conformer counts, so entropies and free energies of floppy molecules are rough. All the methods share these terms, and the spin–orbit shift.", "charges_and_bond_orders": "Intrinsic charges and spin populations come from the DFT code's own form of intrinsic atomic orbitals, and bond orders are Wiberg–Mayer indices in similar orbitals.", "spin_orbit_coupling": "Its shift is that of self-consistent two-component PBE0, in a triple-zeta basis with spin–orbit core potentials on heavy atoms. A light degenerate radical has its first-order lowering instead, and a free F, Cl or Br atom has its hydride's shift plus that lowering (an atom's from the DFT code's built-in PBE atom)."}, "check_against_measurements": "This reaction counts as unchecked, as the check had too few cases like it. On 36 measured main-group bond enthalpies (nearly all to H, halogens or alkyls, and none of them to Ga or In), ωB97M-V is off by a mean of 10 kJ/mol (3.1%), and passes the marks that were set beforehand.", "check_of_the_search": "Of 139 random reactions that were searched again, with 2.5 times the effort and other random starts, 0 of 263 species and 2 of 32 saddles came out over 4 kJ/mol lower. The largest fall in a barrier was 41 kJ/mol (13%). The reaction enthalpies moved by a mean of 0.1 kJ/mol (0.04%). That leaves out 1 whose repeat hadn't ended.", "doubts": ["Pb has a degenerate ground state, whose spin–orbit lowering (about 110 kJ/mol to first order) is treated only roughly, and may be missed in part or wholly. Every method shares that error."], "products_less_reactants": {"enthalpy_at_298_K_kJ_per_mol": {"ωB97M-V": 134.9, "PBE0-D3(BJ)": 135.1, "r²SCAN-D4": 132.4, "ωB97M(2)": 148.1, "CCSD(T)": 146.2}, "agreement": "The 5 values agree on its sign. They span 16 kJ/mol, or 12% of ωB97M-V's.", "its_parts_kJ_per_mol": {"ωB97M-V electronic energy": 225.4, "spin–orbit shift": -84.8, "PBE0-D3(BJ) zero-point energy": -9.3, "heating to 298 K": 3.5}, "PBE0-D3(BJ)_entropy_at_298_K_J_per_mol_K": 121, "ωB97M-V_Gibbs_energy_at_1_bar_kJ_per_mol": {"298 K": 99, "500 K": 75, "700 K": 51}, "D3(BJ)_dispersion's_part_of_PBE0's_value_kJ_per_mol": 9.1}, "the_broken_bond_in_PBE0-D3(BJ)": {"ligand": "NMe2", "distances_Å": {"Pb–N": 2.125}, "bond_order": 1.12, "relaxed_force_constant_N_per_m": 247, "ligand's_intrinsic_charge_e": -0.27, "ligand's_Bader_charge_e": -0.47, "electronic_energy_to_part_the_unrelaxed_fragments_kJ_per_mol": 225, "their_relaxation_afterwards_kJ_per_mol": {"the rest": 0, "the ligand": -1}}, "ceilings_on_the_rate": {"method": "A rough ceiling, as no path was searched: the equilibrium constant, times the rate at which the two products would rejoin if every collision of hard spheres 5 Å across did so, and at most kT/h. A barrier to rejoining, a change of spin or the need to line up makes the real rate lower, perhaps by powers of ten. It's the forward rate alone, in the high-pressure limit, so a small molecule at a reactor's pressure can be far slower, and a surface far faster. The rates aren't checked against measurements, and an error of 10 kJ/mol changes one 8-fold at 300 °C. The methods share their entropies, whose error can be tenfold too, and isn't in the spread.", "200 °C": {"log10_of_the_rate_per_s": {"ωB97M-V": 1.2, "PBE0-D3(BJ)": 1.2, "r²SCAN-D4": 1.5, "ωB97M(2)": -0.3, "CCSD(T)": -0.1}, "spread_across_methods_in_powers_of_ten": 1.7, "in_ωB97M-V": {"set_by": "the products' parting", "ΔH_kJ_per_mol": 135, "log10_of_the_prefactor_of_exp(−ΔH/RT)_per_s": 16.1}}, "300 °C": {"log10_of_the_rate_per_s": {"ωB97M-V": 3.7, "PBE0-D3(BJ)": 3.7, "r²SCAN-D4": 3.9, "ωB97M(2)": 2.5, "CCSD(T)": 2.7}, "spread_across_methods_in_powers_of_ten": 1.4, "in_ωB97M-V": {"set_by": "the products' parting", "ΔH_kJ_per_mol": 135, "log10_of_the_prefactor_of_exp(−ΔH/RT)_per_s": 16.0}}, "400 °C": {"log10_of_the_rate_per_s": {"ωB97M-V": 5.5, "PBE0-D3(BJ)": 5.5, "r²SCAN-D4": 5.7, "ωB97M(2)": 4.5, "CCSD(T)": 4.6}, "spread_across_methods_in_powers_of_ten": 1.2, "in_ωB97M-V": {"set_by": "the products' parting", "ΔH_kJ_per_mol": 135, "log10_of_the_prefactor_of_exp(−ΔH/RT)_per_s": 16.0}}}, "species": [{"species": "Pb(NMe2)", "name": "(dimethylamido)lead", "formula": "C2H6NPb", "spin": "doublet", "⟨S²⟩_in_ωB97M-V": 0.753, "spins_tried": ["doublet", "quartet"], "starts_relaxed": {"by the learned potential": 34, "by DFT, until clearly higher": 2}, "in_PBE0-D3(BJ)": {"bonds_to_the_centre": [{"ligand": "NMe2", "count": 1, "distances_Å": {"Pb–N": 2.125}, "bond_order": 1.12, "relaxed_force_constant_N_per_m": 247, "ligand's_intrinsic_charge_e": -0.27}], "centre's_charge_e": {"intrinsic": 0.27, "Bader": 0.47}, "centre's_intrinsic_spin_population": 1.05, "dipole_moment_D": 0.09, "highest_filled_level_eV": -4.31, "orbital_gap_eV": 2.23, "zero_point_energy_kJ_per_mol": 212.0, "entropy_at_298_K_J_per_mol_K": 334, "strongest_harmonic_infrared_bands_[cm⁻¹,km/mol]": [[990, 93], [1227, 39], [1454, 25], [2966, 272], [2997, 89]], "atoms_Å": "Pb 0.000 0.000 0.000; C -3.118 -0.450 0.263; N -1.829 -0.639 0.873; C -1.921 -1.310 2.143; H -3.021 0.060 -0.697; H -3.784 0.150 0.901; H -3.626 -1.410 0.086; H -2.381 -2.304 2.043; H -0.932 -1.440 2.585; H -2.538 -0.743 2.856"}}, {"species": "Pb", "name": "lead atom", "formula": "Pb", "spin": "triplet", "⟨S²⟩_in_ωB97M-V": 2.004, "spins_tried": ["singlet", "triplet"], "electronic_energies_of_other_low_spins_over_this_one_kJ_per_mol": {"broken-symmetry singlet (a mixture of spins, with ⟨S²⟩ = 1.01 in ωB97M-V)": {"ωB97M-V": 20.3, "PBE0-D3(BJ)": 26.5, "r²SCAN-D4": 22.1, "ωB97M(2)": 25.0}}, "in_PBE0-D3(BJ)": {"centre's_intrinsic_spin_population": 2.0, "dipole_moment_D": 0.0, "highest_filled_level_eV": -4.8, "orbital_gap_eV": 1.74, "zero_point_energy_kJ_per_mol": 0.0, "entropy_at_298_K_J_per_mol_K": 175, "atoms_Å": "Pb 0.000 0.000 0.000"}}, {"species": "NMe2", "name": "dimethylaminyl radical", "formula": "C2H6N", "smiles": "C[N]C", "spin": "doublet", "⟨S²⟩_in_ωB97M-V": 0.754}], "run_times": ["search over shapes, conformers and spins, with the learned potential OrbMol-v2, 2 runs (9 to 10 atoms): 11 to 27 s each on 4 vCPUs (AMD EPYC).", "PBE0-D3(BJ) relaxations and vibrations, in the DFT code, 3 runs (1 to 10 atoms): 16 to 483 s each on 4 vCPUs (AMD EPYC).", "single points in four functionals, with PBE0's charges and bond orders, in the DFT code, 4 runs (1 to 10 atoms): 31 to 155 s each on 4 vCPUs (AMD EPYC).", "PBE0 single points without and with spin–orbit coupling, in the DFT code, 3 runs (1 to 10 atoms): 9 to 45 s each on 4 vCPUs (AMD EPYC).", "CCSD(T) in a triple-zeta basis, and MP2 in a quadruple-zeta one, in the DFT code (10 atoms): 160 s on 16 vCPUs (AMD EPYC).", "CCSD(T) in a triple-zeta basis, and MP2 in a quadruple-zeta one, in the DFT code (1 atoms): 11 s on 4 vCPUs (AMD EPYC).", "CCSD(T) in a triple-zeta basis, and MP2 in a quadruple-zeta one, in the DFT code (9 atoms): 28 s on 8 vCPUs (AMD EPYC).", "PBE0-D3(BJ) single points of the two unrelaxed fragments, in the DFT code (1 atoms): 12 s on 4 vCPUs (AMD EPYC)."]}